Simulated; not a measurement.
{"formula": "Sc2RhAl3", "space_group": "R-3m", "property": "electric field gradients and quadrupole couplings", "method": {"name": "r²SCAN", "program": "dft", "known_error": "In our tests on 74 crystals, 83 quadrupole couplings of various elements lay typically 10% from the measured ones, and within 25% four times in five, though small ones can be far off."}, "notes": ["The gradients are for atoms at rest. Vzz is the tensor's principal value of largest size. A coupling is the size of eQVzz/h, for the isotope's tabulated quadrupole moment Q (Stone, IAEA, INDC(NDS)-0833, 2021)."], "caution": "Some of these results are doubtful; see the notes after them.", "structure": {"cell": {"a": 5.3, "c": 12.653}, "sites": [["Sc", "6c", 0, 0, 0.3738], ["Rh", "3a", 0, 0, 0], ["Al", "9d", 0.5, 0, 0.5]], "relaxed_in": "r²SCAN", "starting_structure": "a calculated one, made by putting other elements into a structure from the Materials Project or the Crystallography Open Database and relaxing it with the learned potential PET-OMat"}, "values": {"sites": {"Sc": {"Vzz_1e21_V_per_m2": 0.74, "asymmetry": 0.0, "isotope": "45Sc", "quadrupole_coupling_size_MHz": 3.93, "highest_NQR_line_MHz": 0.842}, "Rh": {"Vzz_1e21_V_per_m2": 1.96, "asymmetry": 0.0}, "Al": {"Vzz_1e21_V_per_m2": -1.51, "asymmetry": 0.1, "Vzz_axis": "at 23° to its shortest bond (to Rh)", "isotope": "27Al", "quadrupole_coupling_size_MHz": 5.34, "highest_NQR_line_MHz": 1.6}}}, "ground_state": {"method": "r²SCAN", "program": "dft", "energy_above_hull_meV_per_atom": 29, "magnetic_order": "none"}, "notes_on_the_results": {"notes": ["Among the atoms of Al, Vzz lies along 3 different directions.", "By Löwdin's projections, Al's p orbital along the axis of Vzz holds 0.95 electrons, and the two across it 0.80 each on average. These counts move charge from anions to cations, so they compare only between sites with like neighbours, and to about 0.03 electron. In our tests an imbalance of under 0.2 electron followed the gradient poorly.", "At Sc and Rh, a coarser mesh of k-points may change the gradient by up to a quarter, or by 0.04 × 10²¹ V/m² where it is small.", "The remaining notes are on the crystal's structure and ground state.", "The crystal lies 29 meV per atom above another structure of this formula, one from OQMD in space group P6_3/mmc."]}, "run_times": {"this_property": ["r²SCAN single point with electric field gradients (6 atoms, 16×16×16 k-mesh): 13 s on 16 vCPUs (Intel Xeon).", "r²SCAN single point with electric field gradients (6 atoms, 12×12×12 k-mesh): 29 s on 4 vCPUs (Intel Xeon).", "r²SCAN single point (6 atoms, 1,024 k-points): 10 s on 4 vCPUs (Intel Xeon).", "Together these used 6.1 vCPU-minutes."]}}